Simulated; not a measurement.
{"formula": "Y4In3Te8", "space_group": "C2/m", "property": "relaxed structure and formation energy", "method": {"name": "r²SCAN+rVV10", "program": "dft"}, "notes": ["A learned potential took the relaxation's first steps, and DFT finished it. No distortion of lower symmetry was looked for, except any that an order of spins or orbitals brings, so the crystal may be unstable against one.", "The values with spin–orbit coupling rest on a further run, with no atom moved. All the others leave it out.", "The hull is built from a list of measured and predicted phases of these elements, in the same method. Most of those were relaxed by a learned potential and then loosely by DFT, which in a few left the potential's cell as it was.", "In our tests the cohesive energies of 22 transition metals missed by 0.4 eV per atom on average, and a compound carries its elements' errors in proportion.", "The states at the Fermi level are averaged over about 0.1 eV.", "A label such as Y1 counts that element's sites, in the structure's order.", "The formation energy is relative to hcp Y (ferromagnetic in r²SCAN+rVV10, unlike the real metal; the moments lower that metal by about 40 meV per Y atom), fcc In and trigonal Te.", "Our list of phases has no other structure of this formula, so none was compared."], "structure": {"cell": {"a": 12.558, "b": 12.454, "c": 8.745, "beta": 133.99}, "sites": [["Y", "2a", 0, 0, 0], ["Y", "2c", 0, 0, 0.5], ["Y", "4e", 0.25, 0.25, 0], ["In", "2d", 0, 0.5, 0.5], ["In", "4f", 0.25, 0.25, 0.5], ["Te", "4g", 0, 0.2505, 0], ["Te", "4h", 0, 0.2453, 0.5], ["Te", "4i", 0.2368, 0, 0.489], ["Te", "4i", 0.2445, 0, 0.9913]], "relaxed_in": "r²SCAN+rVV10", "before_relaxation": {"source": "a calculated one from the Alexandria database", "space_group": "C2/m", "cell": {"a": 12.679, "b": 12.576, "c": 8.807, "beta": 133.77}, "sites": [["Y", "2a", 0, 0, 0], ["Y", "2c", 0, 0, 0.5], ["Y", "4e", 0.25, 0.25, 0], ["In", "2d", 0, 0.5, 0.5], ["In", "4f", 0.25, 0.25, 0.5], ["Te", "4g", 0, 0.2489, 0], ["Te", "4h", 0, 0.2442, 0.5], ["Te", "4i", 0.2334, 0, 0.4848], ["Te", "4i", 0.2429, 0, 0.9894]]}}, "values": {"formation_energy_eV_per_atom": -1.151, "energy_above_hull_meV_per_atom": 90, "cohesive_energy_eV_per_atom": 4.17, "band_gap_eV": 0.0, "states_at_fermi_level_per_eV_per_atom": 0.47, "unenhanced_sommerfeld_coefficient_mJ_per_K2_per_mol_of_atoms": 1.11, "density_g_per_cm3": 5.81, "volume_Å3_per_atom": 32.8, "magnetic_order": "none", "formation_energy_with_spin_orbit_eV_per_atom": -1.142, "band_gap_with_spin_orbit_eV": 0.0, "states_at_fermi_level_with_spin_orbit_per_eV_per_atom": 0.47, "dimensions_of_bonding": 3, "is_polar": false, "nearest_neighbours_Å": {"Y–Te": 3.04, "In–Te": 3.12}, "neighbours": {"Y1": "6 Te (2 at 3.08 and 4 at 3.12 Å) [YTe₆ octahedron]", "Y2": "6 Te (2 at 3.04, 2 at 3.05 and 2 at 3.09 Å) [YTe₆ octahedron]", "Y3": "6 Te (2 at 3.11, 2 at 3.14 and 2 at 3.15 Å) [YTe₆ octahedron]", "In1": "6 Te (2 at 3.17, 2 at 3.20 and 2 at 3.24 Å) [InTe₆ octahedron, angles 87 to 93°]", "In2": "6 Te (2 at 3.12, 2 at 3.14 and 2 at 3.15 Å) [InTe₆ octahedron]", "Te1": "3 Y (1 at 3.12 and 2 at 3.14 Å) and 2 In at 3.15 Å", "Te2": "3 Y (1 at 3.05 and 2 at 3.15 Å) and 3 In (2 at 3.14 and 1 at 3.17 Å)", "Te3": "2 Y at 3.04 and 3.08 Å and 3 In (2 at 3.12 and 1 at 3.24 Å)", "Te4": "4 Y (1 at 3.09, 2 at 3.11 and 1 at 3.12 Å) and 1 In at 3.20 Å"}, "lowest_mixture_of_other_formulas": [{"formula": "Y2Te3", "space_group": "Fddd", "share_of_atoms": 0.667, "formation_energy_eV_per_atom": -1.685, "structure_is_from": "the Materials Project"}, {"formula": "In4Te3", "space_group": "Pnnm", "share_of_atoms": 0.311, "formation_energy_eV_per_atom": -0.377, "structure_is_from": "the Materials Project"}, {"formula": "In", "share_of_atoms": 0.022}], "energy_above_that_mixture_meV_per_atom": 90}, "notes_on_the_results": {"notes": ["Through its 6 Te, Y1 shares edges with 6 Y and 6 In. Through its 6 Te, Y2 shares edges with 6 Y and 4 In, and corners with 6 In. Through its 6 Te, Y3 shares edges with 4 Y and 6 In, and corners with 6 Y (Y–Te–Y 178 to 180°). Through its 6 Te, In1 shares edges with 6 Y and 4 In, and corners with 6 Y. Through its 6 Te, In2 shares edges with 8 Y and 2 In, and corners with 6 In (In–Te–In 176 to 180°).", "No lower state came from starting with parallel or opposed spins."], "on_the_method": {"known_error": "On compounds with a large volume per atom in our tests, it missed measured formation enthalpies by 0.06 eV per atom and volumes by 1.7% on average. Its competing phases and elements may have used any of our builds. Put on one zero, their energies agreed within 0.13 meV per atom in nine of ten, but about one magnetic run in fifty ended in another state."}}, "run_times": {"relaxation_and_ground_state": ["The learned potential PET-MAD, first guess at the structure, which DFT may not use (15 atoms): 14 s on 4 vCPUs (AMD EPYC).", "r²SCAN+rVV10 single point, 11 runs: from 8 s (15 atoms, 3×3×3 k-mesh, spin-polarised) to 37 s (30 atoms, 32 k-points, spin-polarised, light settings) on 16 vCPUs, summing to 3.9 min.", "r²SCAN+rVV10 relaxation (15 atoms, 75 k-points, 5 steps): 29 s on 16 vCPUs (Intel Xeon).", "r²SCAN+rVV10 single point with band energies (15 atoms, 5×5×5 k-mesh, bands at 146 k-points): 33 s on 16 vCPUs (Intel Xeon).", "r²SCAN+rVV10 single point with density of states (15 atoms, 48 k-points, 384-point k-mesh for the density of states): 23 s on 16 vCPUs (Intel Xeon).", "r²SCAN+rVV10+SOC single point with density of states (15 atoms, 48 k-points, 384-point k-mesh for the density of states): 89 s on 16 vCPUs (Intel Xeon).", "Together these used 1.8 vCPU-hours."]}}